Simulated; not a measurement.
{"formula": "Cs2CuBr4", "space_group": "P4/mmm", "property": "relaxed structure and formation energy", "method": {"name": "r²SCAN+rVV10", "program": "dft"}, "notes": ["A learned potential took the relaxation's first steps, and DFT finished it. No distortion of lower symmetry was looked for, except any that an order of spins or orbitals brings, so the crystal may be unstable against one.", "The hull is built from a list of measured and predicted phases of these elements, in the same method. Most of those were relaxed by a learned potential and then loosely by DFT, which in a few left the potential's cell as it was.", "In our tests the cohesive energies of 22 transition metals missed by 0.4 eV per atom on average, and a compound carries its elements' errors in proportion.", "The formation energy is relative to bcc Cs, fcc Cu and solid Br₂.", "Its gap is called direct or indirect in the zone of the magnetic cell, which is twice as large as the crystal's primitive cell and folds its bands.", "Without a U, the gap in r²SCAN+rVV10 of a compound with moments on an open d shell can be several times too narrow.", "r²SCAN+rVV10 can choose the wrong magnetic order, or give one to a crystal that really has none."], "values": {"formation_energy_eV_per_atom": -1.336, "energy_above_hull_meV_per_atom": 50, "cohesive_energy_eV_per_atom": 3.0, "band_gap_eV": 1.03, "gap_is_direct": false, "least_direct_gap_eV": 1.06, "density_g_per_cm3": 3.74, "volume_Å3_per_atom": 41.11, "magnetic_order": "antiferromagnetic", "kind_of_order_is_decided_in_this_method": true, "net_moment_μB_per_formula_unit": 0.0, "dimensions_of_bonding": 3, "is_polar": false, "nearest_neighbours_Å": {"Cu–Br": 2.43, "Cs–Br": 3.65}, "neighbours": {"Cs": "8 Br at 3.65 Å [distorted CsBr₈ cube]", "Cu": "4 Br at 2.43 Å [CuBr₄ square]", "Br": "1 Cu at 2.43 Å and 4 Cs at 3.65 Å"}, "lowest_mixture_of_other_formulas": [{"formula": "CsCuBr3", "space_group": "I4/mmm", "share_of_atoms": 0.714, "formation_energy_eV_per_atom": -1.117, "structure_is_by_analogy": true}, {"formula": "CsBr", "space_group": "Pm-3m", "share_of_atoms": 0.286, "formation_energy_eV_per_atom": -2.06, "structure_is_from": "the Materials Project"}], "energy_above_that_mixture_meV_per_atom": 50}, "measured": ["Measured on Cs2CuBr4 (Pnma): volume 37.52 Å³/atom (diffraction).", "Measured on Cs2CuBr4 (Pnma): volume 37.30 Å³/atom (diffraction)."], "structure": {"cell": {"a": 7.807, "c": 4.721}, "sites": [["Cs", "2e", 0, 0.5, 0.5], ["Cu", "1a", 0, 0, 0], ["Br", "4j", 0.2201, 0.2201, 0]], "relaxed_in": "r²SCAN+rVV10", "before_relaxation": {"source": "a calculated one from the Alexandria database", "space_group": "P4/mmm", "cell": {"a": 8.03, "c": 4.875}, "sites": [["Cs", "2e", 0, 0.5, 0.5], ["Cu", "1a", 0, 0, 0], ["Br", "4j", 0.2161, 0.2161, 0]]}}, "notes_on_the_results": {"notes": ["Another structure of this formula, a measured one (COD 4343672) in space group Pnma, lies 39 meV per atom below the crystal. That structure has a formation energy of −1.375 eV per atom and 36.2 Å³ per atom, and is listed with 28 atoms in its primitive cell. On its own mesh of k-points, that structure's gap is 0.5 eV in r²SCAN+rVV10 (a full calculation may find another magnetic order, and a gap that differs by about 1 eV)."], "on_the_method": {"known_error": "On compounds with a large volume per atom in our tests, it missed measured formation enthalpies by 0.06 eV per atom and volumes by 1.7% on average. Its competing phases and elements may have used any of our builds. Put on one zero, their energies agreed within 0.13 meV per atom in nine of ten, but about one magnetic run in fifty ended in another state."}}, "run_times": {"relaxation_and_ground_state": ["The learned potential PET-MAD, first guess at the structure, which DFT may not use (7 atoms): 11 s on 4 vCPUs (Intel Xeon).", "r²SCAN+rVV10 single point, 10 runs: from 8 s (7 atoms, 72 k-points, light settings) to 28 s (14 atoms, 32 k-points, spin-polarised, light settings) on 4 vCPUs (Intel Xeon), summing to 3.0 min.", "r²SCAN+rVV10 relaxation, 3 runs (spin-polarised): from 11 s (7 atoms, 128 k-points, 2 steps) to 25 s (14 atoms, 4×4×4 k-mesh, 4 steps) on 16 vCPUs (Intel Xeon), summing to 48 s.", "r²SCAN+rVV10 single point with band energies, 2 runs (14 atoms, 4×4×4 k-mesh, spin-polarised): 21 s (bands at 31 k-points) and 26 s (bands at 25 k-points) on 16 vCPUs (Intel Xeon).", "Together these used 38 vCPU-minutes."]}}